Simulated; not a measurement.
{"material": "amorphous SiO₂/largely crystalline HfO₂ with an oxide layer of 75% Be and 25% Ge", "family": "dipole layers between amorphous silica and largely crystalline hafnia", "design": {"dopant": "Be", "codopant": "Ge", "share": 25}, "added_cations_1e14_per_cm2": {"Be": 5.44, "Ge": 1.81}, "method": "Learned potentials made this structure. NEP89 quenched the two films, and PET-MAD relaxed them, and then, with every mass set to 25 u, melted the middle of the stack at 5000 K, held it at 3200 K for 4.5 ps, cooled it to 1400 K in 9 ps and then to 100 K, and relaxed it. r²SCAN at 500 eV (PAW, Γ point, dipole correction) then relaxed it for up to 12 steps, towards 0.12 eV/Å. Atoms tagged 0 stayed where the potentials put them, and those tagged 2 moved as one body. The undoped stacks' and crystalline oxides' values were calculated beforehand in the DFT code, with the same PAW files. A threshold shift is the vacuum step of a blank, which is the same stack with a layer of HfO₂, less this stack's.", "check_against_measurements": "This method missed its check: for six elements, differences between mean shifts were 0.32 V off, where 0.25 was allowed and predicting no change gives 0.44. That supports a large change's direction, and not its size. The other quantities are unchecked. No measured shift was compared for Be. No measured shift was compared for Ge.", "limits": "There is no silicon channel, gate metal or fixed charge, and the layer was put at the interface by hand. The potentials have no explicit long-range electrostatics. PET-MAD's energies favour large dipoles more than r²SCAN's do, so it probably exaggerates differences between layers. The slab's free faces can set its gap. The melt's height is fixed by an assumed volume for each oxide, which the added thickness mostly repeats.", "note": "This is one small glass. Its step scatters from glass to glass by 0.6 to 1.2 V, depending on the layer, so only the mean of many is a prediction. A state's shares are as the DFT code divides it among the atoms, and another division would give other shares.", "zero_of_the_shifts": "The blank only adds HfO₂ to HfO₂, which should shift nothing, yet its vacuum step lies 0.26 ± 0.05 V from that of the stack with no layer, for an unknown cause. So the zero of these shifts is unsure by about that much, and those from the blank were mostly more negative than the measured ones.", "threshold_shift_of_all_cells_V": {"mean": 0.095, "standard_error": 0.079, "cells": 124, "mean_from_the_stack_with_no_layer": 0.355}, "r2SCAN": {"vacuum_step_hafnia_less_silica_eV": -1.855, "slab_gap_eV": 3.708, "highest_filled_state_shares": {"O": 0.95, "Si": 0.0, "Hf": 0.02, "Be": 0.01, "Ge": 0.01}, "lowest_empty_state_shares": {"O": 0.4, "Si": 0.0, "Hf": 0.6, "Be": 0.0, "Ge": 0.0}, "threshold_shift_V": 0.355, "largest_force_left_eV_per_angstrom": 0.103, "dopants": {"Be": {"effective_coordination_number": 3.02, "oxygen_bond_angstrom": 1.572, "share_of_its_oxygens_on_Si": 0.33, "share_of_its_oxygens_on_Hf": 0.67}, "Ge": {"effective_coordination_number": 4.32, "oxygen_bond_angstrom": 1.8, "share_of_its_oxygens_on_Si": 0.22, "share_of_its_oxygens_on_Hf": 0.78}}, "Si_O_Si_bridges": 43, "oxygens_on_one_Si": 10, "O_O_bonds": 0}, "structure_from_the_learned_potentials": {"cell_angstrom": [10.5, 10.5, 28.0], "elements": "O Si O O O O Si O O O Si O O O Si O O Si O Si O Si O O O Si O Si Si O Si Si O O O O Si O O O O O Si O O O O O Si Si Si Si O O O O O O O O Si O O Si Si Si O O Si O Si O O Hf O Hf Hf Hf Hf O Hf O Hf Hf O O Hf O Hf O Hf O Hf O O Hf O O O Hf O Hf O O O O O O O O O O Hf O O O O O O O O O O O Hf Hf Hf O Hf O O Hf O O O O Hf O Hf O Hf O O O Be O Ge Be O O O O O O O Ge Be Be Be O Be O", "tags": "010100001001101001000101011101000010001111011110110101011011111010010011112211221221121212112222111112212221122121222111122212211112121112222121111111111111111111", "positions_angstrom": [[2.121, 7.28, 5.223], [8.477, 8.216, 11.671], [10.264, 1.556, 7.958], [5.651, 9.948, 10.569], [2.691, 8.242, 7.712], [8.355, 8.876, 6.778], [4.831, 10.38, 6.107], [0.05, 10.174, 5.997], [3.288, 9.082, 11.34], [6.27, 8.581, 8.345], [0.687, 0.964, 6.734], [1.621, 7.431, 12.536], [1.462, 2.376, 9.811], [10.127, 7.461, 5.594], [0.692, 7.067, 11.252], [0.096, 8.623, 8.01], [5.405, 4.219, 6.373], [5.225, 5.793, 10.186], [1.073, 3.748, 7.563], [0.381, 2.865, 8.717], [3.674, 9.359, 5.528], [9.828, 4.146, 11.211], [3.021, 3.514, 5.7], [10.042, 8.201, 11.308], [0.8, 4.905, 5.239], [7.039, 9.931, 13.775], [6.628, 5.308, 10.81], [5.187, 1.685, 13.452], [0.868, 6.426, 5.807], [5.065, 3.182, 12.788], [1.425, 3.586, 5.988], [3.498, 0.993, 8.329], [4.831, 1.484, 5.633], [4.603, 10.494, 7.699], [7.676, 8.245, 10.294], [6.742, 6.724, 6.616], [9.913, 8.779, 6.548], [4.023, 2.496, 7.931], [3.5, 0.789, 9.915], [2.607, 3.144, 12.036], [5.703, 9.072, 14.08], [8.465, 4.238, 12.065], [6.857, 8.356, 6.86], [4.085, 5.048, 11.068], [0.15, 5.532, 11.352], [9.792, 3.71, 9.628], [5.142, 7.388, 10.399], [1.055, 6.288, 7.425], [3.806, 4.152, 12.414], [7.377, 5.448, 12.218], [1.317, 7.613, 8.315], [6.925, 5.146, 14.988], [0.813, 2.128, 5.584], [8.392, 5.797, 15.027], [2.126, 0.716, 7.477], [1.547, 0.739, 12.026], [3.527, 3.909, 16.073], [6.137, 9.443, 5.864], [7.969, 9.454, 12.54], [1.476, 7.222, 9.856], [4.164, 10.37, 11.094], [0.04, 2.838, 11.966], [3.243, 5.077, 13.61], [5.452, 5.758, 6.986], [6.148, 8.565, 9.92], [3.242, 7.932, 6.195], [4.287, 6.706, 6.379], [8.194, 6.816, 12.402], [4.372, 2.923, 6.388], [5.309, 5.519, 8.593], [1.504, 2.2, 11.411], [6.354, 5.445, 13.487], [7.173, 7.081, 18.736], [9.542, 3.647, 18.646], [2.582, 3.417, 20.756], [4.333, 4.831, 21.242], [6.271, 1.486, 18.957], [2.63, 4.014, 18.163], [4.332, 10.078, 21.255], [6.087, 5.943, 20.962], [6.126, 5.326, 18.297], [9.581, 3.413, 20.76], [0.832, 4.829, 21.242], [2.394, 8.426, 18.653], [2.818, 9.48, 16.909], [2.582, 0.691, 20.959], [9.332, 7.297, 18.618], [4.331, 8.704, 22.727], [9.086, 0.455, 18.002], [7.828, 3.456, 22.714], [1.492, 0.173, 13.915], [6.681, 1.004, 13.511], [9.583, 2.162, 22.344], [2.582, 8.665, 20.772], [4.329, 3.459, 22.713], [0.834, 10.077, 21.255], [10.381, 3.659, 14.457], [8.162, 2.022, 19.102], [8.776, 8.787, 17.414], [10.151, 5.125, 15.643], [3.674, 6.849, 15.66], [7.834, 4.829, 21.245], [0.832, 6.263, 22.773], [10.108, 0.974, 13.976], [4.333, 1.02, 22.772], [6.08, 3.419, 20.758], [6.08, 8.666, 20.772], [0.076, 1.863, 18.269], [8.856, 3.327, 16.738], [0.833, 1.019, 22.774], [0.835, 3.458, 22.712], [4.781, 10.4, 19.075], [2.583, 7.41, 22.351], [4.257, 7.577, 18.591], [7.838, 6.263, 22.775], [9.582, 0.686, 20.964], [6.085, 0.691, 20.961], [7.483, 10.137, 19.156], [6.865, 3.483, 14.957], [8.108, 9.725, 15.033], [0.831, 7.334, 18.63], [9.584, 5.941, 20.957], [9.581, 8.662, 20.77], [4.332, 6.264, 22.771], [4.26, 8.678, 15.476], [7.831, 10.076, 21.257], [6.083, 2.167, 22.342], [6.166, 5.598, 16.351], [1.579, 0.732, 17.315], [2.869, 2.111, 17.924], [4.304, 0.75, 12.444], [2.583, 2.168, 22.341], [2.905, 9.087, 13.996], [2.581, 5.943, 20.957], [2.121, 1.403, 15.401], [1.099, 10.032, 18.999], [5.887, 8.671, 18.64], [7.833, 1.018, 22.777], [9.584, 7.409, 22.351], [0.833, 8.704, 22.727], [6.084, 7.412, 22.353], [7.787, 4.641, 19.203], [7.828, 8.703, 22.728], [9.503, 5.651, 17.614], [2.813, 8.432, 12.554], [1.536, 4.993, 16.698], [2.712, 5.393, 15.289], [0.977, 7.716, 14.024], [10.277, 0.165, 16.406], [6.084, 8.846, 16.65], [1.037, 6.389, 14.807], [4.3, 4.816, 19.033], [4.594, 1.644, 14.938], [0.29, 9.085, 14.319], [7.265, 1.013, 16.959], [7.247, 2.713, 16.443], [3.431, 2.391, 15.584], [7.619, 9.016, 16.317], [9.688, 10.186, 14.93], [0.87, 4.422, 19.15], [10.139, 2.457, 13.633], [6.058, 3.161, 17.727]]}, "structure_after_r2SCAN": {"cell_angstrom": [10.5, 10.5, 28.0], "elements": "O Si O O O O Si O O O Si O O O Si O O Si O Si O Si O O O Si O Si Si O Si Si O O O O Si O O O O O Si O O O O O Si Si Si Si O O O O O O O O Si O O Si Si Si O O Si O Si O O Hf O Hf Hf Hf Hf O Hf O Hf Hf O O Hf O Hf O Hf O Hf O O Hf O O O Hf O Hf O O O O O O O O O O Hf O O O O O O O O O O O Hf Hf Hf O Hf O O Hf O O O O Hf O Hf O Hf O O O Be O Ge Be O O O O O O O Ge Be Be Be O Be O", "tags": "010100001001101001000101011101000010001111011110110101011011111010010011112211221221121212112222111112212221122121222111122212211112121112222121111111111111111111", "positions_angstrom": [[2.121, 7.28, 5.223], [8.667, 8.209, 11.592], [10.264, 1.556, 7.958], [5.809, 9.972, 10.554], [2.691, 8.242, 7.712], [8.355, 8.876, 6.778], [4.831, 10.38, 6.107], [0.05, 10.174, 5.997], [3.464, 9.067, 11.308], [6.27, 8.581, 8.345], [0.687, 0.964, 6.734], [1.872, 7.367, 12.505], [1.512, 2.342, 9.762], [10.127, 7.461, 5.594], [0.892, 7.013, 11.261], [0.096, 8.623, 8.01], [5.405, 4.219, 6.373], [5.409, 5.777, 10.185], [1.073, 3.748, 7.563], [0.381, 2.865, 8.717], [3.674, 9.359, 5.528], [10.01, 4.116, 11.258], [3.021, 3.514, 5.7], [10.242, 8.139, 11.32], [0.8, 4.905, 5.239], [7.317, 9.889, 13.746], [6.815, 5.211, 10.758], [5.444, 1.633, 13.414], [0.868, 6.426, 5.807], [5.296, 3.119, 12.728], [1.425, 3.586, 5.988], [3.498, 0.993, 8.329], [4.831, 1.484, 5.633], [4.603, 10.494, 7.699], [7.892, 8.337, 10.2], [6.742, 6.724, 6.616], [9.913, 8.779, 6.548], [4.023, 2.496, 7.931], [3.592, 0.798, 9.925], [2.826, 3.113, 11.912], [5.988, 9.022, 14.051], [8.664, 4.225, 12.121], [6.857, 8.356, 6.86], [4.285, 5.058, 11.096], [0.369, 5.478, 11.404], [9.86, 3.714, 9.678], [5.423, 7.362, 10.491], [1.055, 6.288, 7.425], [4.022, 4.085, 12.379], [7.546, 5.407, 12.178], [1.317, 7.613, 8.315], [7.269, 5.018, 14.938], [0.813, 2.128, 5.584], [8.746, 5.651, 14.92], [2.126, 0.716, 7.477], [1.757, 0.725, 11.999], [3.825, 3.809, 16.075], [6.137, 9.443, 5.864], [8.224, 9.448, 12.489], [1.587, 7.182, 9.828], [4.316, 10.375, 11.071], [0.247, 2.814, 11.987], [3.482, 4.954, 13.619], [5.452, 5.758, 6.986], [6.322, 8.587, 9.921], [3.242, 7.932, 6.195], [4.287, 6.706, 6.379], [8.286, 6.822, 12.296], [4.372, 2.923, 6.388], [5.309, 5.519, 8.593], [1.682, 2.174, 11.353], [6.589, 5.373, 13.497], [7.504, 6.941, 18.713], [9.889, 3.512, 18.619], [2.932, 3.283, 20.729], [4.682, 4.697, 21.215], [6.621, 1.354, 18.92], [2.975, 3.9, 18.136], [4.682, 9.944, 21.229], [6.437, 5.809, 20.935], [6.482, 5.172, 18.264], [9.931, 3.279, 20.733], [1.182, 4.695, 21.215], [2.716, 8.306, 18.626], [3.158, 9.377, 16.892], [2.932, 0.557, 20.933], [9.656, 7.168, 18.588], [4.681, 8.57, 22.7], [9.45, 0.316, 18.002], [8.178, 3.322, 22.688], [1.778, 0.102, 13.866], [6.931, 0.948, 13.449], [9.933, 2.029, 22.317], [2.931, 8.531, 20.745], [4.679, 3.325, 22.686], [1.183, 9.943, 21.229], [10.851, 3.547, 14.496], [8.507, 1.884, 19.095], [9.096, 8.652, 17.368], [10.501, 5.042, 15.614], [4.015, 6.748, 15.652], [8.184, 4.695, 21.218], [1.182, 6.129, 22.746], [10.409, 0.905, 13.983], [4.683, 0.886, 22.745], [6.429, 3.285, 20.731], [6.43, 8.532, 20.745], [0.422, 1.738, 18.25], [9.2, 3.209, 16.712], [1.183, 0.885, 22.747], [1.185, 3.324, 22.686], [5.133, 10.272, 19.055], [2.933, 7.276, 22.324], [4.584, 7.463, 18.586], [8.188, 6.129, 22.749], [9.932, 0.552, 20.938], [6.434, 0.557, 20.935], [7.823, 10.003, 19.132], [7.232, 3.357, 14.9], [8.4, 9.663, 14.993], [1.163, 7.207, 18.641], [9.934, 5.807, 20.931], [9.93, 8.528, 20.744], [4.682, 6.13, 22.744], [4.563, 8.588, 15.448], [8.181, 9.942, 21.231], [6.433, 2.033, 22.316], [6.555, 5.462, 16.327], [1.925, 0.629, 17.284], [3.217, 1.992, 17.909], [4.486, 0.711, 12.455], [2.933, 2.034, 22.314], [3.184, 8.978, 13.976], [2.931, 5.809, 20.93], [2.453, 1.293, 15.373], [1.421, 9.909, 18.977], [6.224, 8.531, 18.609], [8.183, 0.884, 22.75], [9.934, 7.275, 22.324], [1.183, 8.57, 22.7], [6.434, 7.278, 22.326], [8.146, 4.517, 19.18], [8.178, 8.569, 22.702], [9.837, 5.542, 17.574], [3.075, 8.357, 12.52], [1.867, 4.942, 16.717], [3.018, 5.314, 15.293], [1.293, 7.658, 14.017], [10.604, 0.052, 16.39], [6.404, 8.735, 16.622], [1.364, 6.339, 14.809], [4.652, 4.679, 19.008], [4.924, 1.606, 14.926], [0.582, 9.009, 14.296], [7.629, 0.878, 16.935], [7.604, 2.574, 16.388], [3.742, 2.302, 15.575], [7.934, 8.931, 16.278], [9.995, 10.095, 14.912], [1.212, 4.289, 19.13], [10.458, 2.392, 13.657], [6.429, 3.029, 17.683]]}, "run_times": ["melt and quench of 2 cells with the learned potential PET-MAD, 64 runs (162 atoms): 2,275 to 5,627 s each on 4 vCPUs (AMD EPYC, Intel Xeon).", "r²SCAN relaxation, 128 runs (162 atoms): 109 to 960 s each on 16 vCPUs (AMD EPYC, Intel Xeon).", "HSE06 single point, 4 runs (162 atoms): 334 to 816 s each on 16 vCPUs (AMD EPYC, Intel Xeon)."]}